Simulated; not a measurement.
{"molecule": "ZrCpF2", "what": "The cross section and rate for the ionisation of (cyclopentadienyl)difluorozirconium by electrons, with its polarisability, in the gas", "formula": "C5H5F2Zr", "ligands": {"Cp": "cyclopentadienyl"}, "about": "Each species is calculated as one molecule in vacuum, in its lowest form found. Molecules are chosen to fill series, and some have never been made.", "series": ["The ions of MCpF2, in the gas", "The ions of ZrF2X, in the gas", "The ions of ZrCpX2, in the gas", "The ions of ZrCpFₙ, in the gas"], "method": {"structure": "The lowest form found of the neutral, a doublet, from starts that the learned potential OrbMol-v2 proposed. It was relaxed in ωB97X-D3(BJ), in PySCF.", "cross_section": "The binary-encounter-Bethe (BEB) model of Kim and Rudd (Phys. Rev. A 50, 3954), a formula with no fitted constant, on the binding and kinetic energies of Hartree–Fock orbitals from PySCF 2.15.1. Those are in def2-TZVP. The level with the largest share (100%) of the orbital that ωB97X-D3(BJ)'s ion lacks is moved to ωB97M-V's vertical ionisation energy, as is any that lies above that, and the others keep Hartree–Fock's energies, which are often too deep. The rates depend strongly on those levels, so they're rougher than the peak. It's the total over all the ions that a collision gives, but leaves out excitation followed by autoionisation. Orbitals of like energies are listed together. Atoms beyond Ne have that basis uncontracted, and SBKJC core potentials, after Huo and Kim (Chem. Phys. Lett. 319, 576). Ionisation from those cores is left out.", "on_G₀W₀'s_levels": "The same sum, on ωB97X-D3(BJ)'s orbitals in that basis, with their binding energies from PySCF's G₀W₀ (density-fitted, by analytic continuation), and with no level moved. Each estimates a band of the photoelectron spectrum, without spin–orbit coupling, though beyond about 20 eV a real band often breaks up into satellites. Levels that DFT puts deeper than 40 eV only keep DFT's energies, and are marked so. A level's make-up is Löwdin's, in the free atoms' orbitals. Each spin has levels of its own, which only roughly stand for the ion's multiplets.", "dipole_and_polarisability": "ωB97M-V without its VV10 term, in PySCF, with all electrons in x2c-TZVPPall and diffuse functions. The polarisability is the electronic part alone, from the dipole in small static fields."}, "checks_against_measurements": ["On 1 measured peak cross section of a transition metal's compound, BEB on Hartree–Fock's levels is off by 0.30 Å² (2.0%), but that is too few to judge. BEB on G₀W₀'s levels is off by 9.7%.", "The rates, and the cross sections away from the peak, aren't checked.", "On 23 measured first photoelectron bands of transition metals' compounds (mostly closed shells), G₀W₀ is off by a mean of 0.25 eV (2.6%) and at most 0.7 eV, which passes the limit of 5% that was set beforehand. Their deeper levels aren't checked.", "On 16 measured polarisabilities (of hydrides, halides, three metallocenes and OsO4), ωB97M-V is off by a mean of 0.31 Å³ (3.6%), which passes the limit of 6% that was set beforehand, as do its trends. It had no case like this one, so this counts as unchecked."], "vertical_ionisation_energy_eV": {"ωB97M-V": 6.84, "PBE0-D3(BJ)": 6.88, "r²SCAN-D4": 6.87, "B2GP-PLYP-D3(BJ)": 6.84, "CCSD(T)": 6.9}, "Hartree–Fock_orbitals_[binding_eV,kinetic_eV,electrons]": [[8.0, 33.2, 1, "moved to the ionisation energy"], [9.8, 30.8, 3], [10.0, 29.0, 1], [15.0, 35.9, 4], [15.1, 32.8, 2], [15.6, 44.3, 2], [15.7, 37.2, 2], [16.1, 75.8, 5], [16.3, 77.8, 3], [17.0, 78.8, 4], [19.9, 26.1, 2], [20.8, 35.8, 4], [26.9, 41.4, 4], [32.5, 39.5, 2], [38.5, 84.2, 2], [39.4, 78.9, 1], [39.8, 88.8, 1], [40.2, 41.8, 1], [42.2, 40.3, 1], [42.6, 67.2, 1], [43.5, 59.9, 2], [43.7, 65.7, 1], [68.8, 27.6, 2], [306.4, 435.9, 10], [713.8, 1013.4, 4]], "BEB_cross_section_Å²": {"8 eV": 0.186, "10 eV": 0.541, "12 eV": 1.38, "15 eV": 2.48, "20 eV": 5.3, "30 eV": 10.1, "50 eV": 14.4, "70 eV": 15.7, "100 eV": 15.7, "200 eV": 13.0, "500 eV": 7.95, "1000 eV": 4.91}, "its_peak": {"eV": 84, "Å²": 15.9}, "BEB_rate_coefficient_for_Maxwellian_electrons_m³_per_s": {"kT = 2 eV": {"value": 7.8e-16, "with_the_methods'_highest_and_lowest_ionisation_energies": [7.6e-16, 7.8e-16]}, "kT = 3 eV": {"value": 4.3e-15, "with_the_methods'_highest_and_lowest_ionisation_energies": [4.3e-15, 4.3e-15]}, "kT = 5 eV": {"value": 2.2e-14, "with_the_methods'_highest_and_lowest_ionisation_energies": [2.2e-14, 2.2e-14]}, "kT = 10 eV": {"value": 1.1e-13, "with_the_methods'_highest_and_lowest_ionisation_energies": [1.1e-13, 1.1e-13]}}, "on_G₀W₀'s_levels": {"G₀W₀_levels_[binding_eV,kinetic_eV,electrons,make-up]": [[6.8, 32.5, 1, "73% Zr 4d"], [9.6, 35.0, 2, "86% C 2p"], [9.8, 31.3, 2, "85% C 2p"], [13.7, 81.8, 2, "91% F 2p"], [13.8, 40.2, 1, "73% C 2p"], [13.8, 58.5, 4, "46% F 2p, 41% C 2p"], [13.9, 55.6, 2, "46% C 2p, 40% F 2p"], [13.9, 73.1, 1, "78% F 2p"], [14.2, 77.5, 2, "88% F 2p"], [14.3, 46.3, 4, "52% C 2p, 25% F 2p"], [14.3, 49.8, 2, "48% C 2p, 31% F 2p"], [14.7, 58.8, 2, "54% F 2p, 36% C 2p"], [14.7, 66.3, 2, "60% F 2p, 20% C 2p"], [18.1, 26.4, 2, "56% C 2p, 29% H 1s"], [18.6, 36.6, 4, "49% C 2p, 25% C 2s"], [23.1, 42.1, 4, "55% C 2s, 29% C 2p"], [27.5, 40.0, 2, "62% C 2s, 23% C 2p"], [33.5, 101.2, 2, "76% F 2s"], [34.4, 103.0, 2, "82% F 2s"], [36.3, 41.4, 1, "99% Zr 4p"], [37.6, 42.3, 2, "92% Zr 4p"], [37.6, 44.9, 1, "84% Zr 4p"], [38.5, 48.3, 2, "78% Zr 4p"], [60.8, 27.8, 2, "97% Zr 4s", "DFT's"], [280.3, 435.4, 10, "99% C 1s", "DFT's"], [672.5, 1012.9, 4, "100% F 1s", "DFT's"]], "BEB_cross_section_Å²": {"8 eV": 0.195, "10 eV": 0.603, "12 eV": 1.44, "15 eV": 2.9, "20 eV": 6.51, "30 eV": 11.9, "50 eV": 16.7, "70 eV": 18.0, "100 eV": 18.0, "200 eV": 14.8, "500 eV": 8.97, "1000 eV": 5.51}, "its_peak": {"eV": 82, "Å²": 18.2}, "BEB_rate_coefficient_for_Maxwellian_electrons_m³_per_s": {"kT = 2 eV": 8.6e-16, "kT = 3 eV": 4.9e-15, "kT = 5 eV": 2.6e-14, "kT = 10 eV": 1.2e-13}, "agreement": "Its first level, at 6.81 eV, is within 1% of ωB97M-V's vertical ionisation energy. Its peak is 15% above that on Hartree–Fock's levels, and its rate at kT = 3 eV is 14% above theirs."}, "in_ωB97M-V": {"dipole_moment_D": 2.66, "mean_polarisability_Å³": 13.6}, "atoms_in_ωB97X-D3(BJ)_Å": "Zr 0.000 0.000 0.000; C -2.251 0.783 0.775; C -2.442 -0.519 0.229; C -2.161 -0.459 -1.154; C -1.767 0.874 -1.472; C -1.853 1.642 -0.274; H -2.393 1.065 1.819; H -2.753 -1.405 0.784; H -2.193 -1.298 -1.850; H -1.521 1.253 -2.464; H -1.609 2.700 -0.175; F 0.740 -1.733 -0.443; F 1.192 1.301 0.795", "run_times": ["ωB97X-D3(BJ) relaxations of a neutral species, with its vibrations, and its single points in four functionals and with spin–orbit coupling, and its ions at that structure, its Hartree–Fock orbitals and its dipole in small fields, in PySCF (13 atoms): 1,057 s on 8 vCPUs (AMD EPYC).", "ωB97X-D3(BJ) single points of a neutral and its cation, with the neutral's Hartree–Fock orbitals and G0W0 levels, in PySCF (13 atoms): 154 s on 8 vCPUs (Intel Xeon)."]}